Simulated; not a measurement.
{"formula": "K3TlCr2O8", "space_group": "P-3m1", "property": "effective masses", "method": {"name": "r²SCAN without spin–orbit coupling or phonons, as the bare bands' conductivity masses, averaged over each edge's carriers at 300 K", "program": "The DFT code and BoltzTraP2 26.3.1"}, "notes": ["A carrier's mass is the harmonic mean over directions.", "The distance to the next band is the least at one k-point, among the states within 0.1 eV of the edge.", "Spin–orbit coupling on its heavy atoms can change the masses markedly.", "The remaining notes are on the crystal's structure and ground state.", "In a chromate or an alkali metal's vanadate, the gap in r²SCAN can be too wide, as four were by 15 to 23% in our tests."], "caution": "Some of these results are doubtful; see the notes after them.", "structure": {"cell": {"a": 5.933, "c": 8.213}, "sites": [["K", "1a", 0, 0, 0], ["K", "2d", "1/3", "2/3", 0.3072], ["Tl", "1b", 0, 0, 0.5], ["Cr", "2d", "1/3", "2/3", 0.8003], ["O", "2d", "1/3", "2/3", 0.9976], ["O", "6i", 0.1824, 0.8176, 0.7316]], "relaxed_in": "r²SCAN", "starting_structure": "a calculated one from the Alexandria database"}, "values": {"electron_mass_mₑ": 3.3, "electron_masses_by_direction_mₑ": {"in the ab plane": 3.2, "along c": 3.4}, "electron_density_of_states_mass_mₑ": 5.9, "effective_density_of_conduction_states_at_300_K_per_cm3": 3.6e+20, "conduction_bottom_at": "L", "distance_to_the_next_conduction_band_eV": 0.01, "hole_mass_mₑ": 4.5, "hole_masses_by_direction_mₑ": {"in the ab plane": 3.1, "along c": 31}, "hole_density_of_states_mass_mₑ": 7.3, "effective_density_of_valence_states_at_300_K_per_cm3": 4.9e+20, "valence_top_at": "K", "distance_to_the_next_valence_band_eV": 0.58}, "ground_state": {"method": "r²SCAN", "program": "dft", "energy_above_hull_meV_per_atom": 44, "magnetic_order": "none"}, "notes_on_the_results": {"on_the_method": {"known_error": "We have no test on bands as narrow as its electrons' and holes', whose masses depend strongly on the functional, and whose real carriers often hop as small polarons."}}, "run_times": {"this_property": ["r²SCAN single point with band energies, 2 runs (14 atoms, 36 k-points): 9 s (bands at 15 k-points) and 13 s (bands at 31 k-points) on 4 vCPUs (Intel Xeon).", "r²SCAN single point with band energies, 3 runs (14 atoms, 36 k-points): from 9 s (bands at 159 k-points) to 31 s (bands at 320 k-points) on 16 vCPUs (Intel Xeon), summing to 61 s.", "BoltzTraP2, band interpolation and Boltzmann transport (14 atoms, 5 bands, 165 irreducible k-points): 8 s on 4 vCPUs (AMD EPYC).", "Together these used 18 vCPU-minutes."]}}